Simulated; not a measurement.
{"formula": "Sr2InSbO6", "space_group": "P2_1/c", "property": "Seebeck coefficient against doping and temperature", "of": {"carriers": "holes"}, "method": {"name": "Boltzmann equation at a constant relaxation time, on HSE06's bands with spin–orbit coupling, as our own script fitted them to its levels and r²SCAN's", "program": "The DFT code and BoltzTraP2 26.3.1", "known_error": "In our only tests with gaps over 1 eV in r²SCAN, on three oxides and TiCoSb, whose gaps reach 2.2 eV, it fell short of all 14 measured coefficients, typically by a third. Our checks add no k-points between the lines that a note describes, so a value can occasionally be off by several times what they show, above all where many bands cross near an edge, as in a supercell."}, "notes": ["Each mass is that of one parabolic band with as many holes and the same conductivity or Seebeck coefficient.", "The values without an axis are for grains of all orientations side by side. In so low a symmetry the axes are the conductivity's principal ones, which are found anew at each doping and temperature.", "While one sign of carrier conducts, the coefficient depends on how the relaxation time changes with energy, and not on its length. The second set of values has scattering in proportion to the density of states, which in doped crystals missed measurements by more, nearly always falling short, and sometimes had the wrong sign.", "Doping only moves the Fermi level in the static crystal's bands, which is crude at 10²¹ per cm³. Phonon drag and polarons are left out, and whether the crystal can be so doped or so heated isn't calculated.", "The remaining notes are on the crystal's structure and ground state.", "The gap in r²SCAN is typically 20 to 30% too narrow, by our tests."], "caution": "Some of these results are doubtful; see the notes after them.", "structure": {"cell": {"a": 5.736, "b": 5.754, "c": 9.925, "beta": 125.2}, "sites": [["Sr", "4e", 0.2563, 0.0298, 0.75], ["In", "2a", 0, 0, 0], ["Sb", "2d", 0.5, 0, 0.5], ["O", "4e", 0.1901, 0.016, 0.2604], ["O", "4e", 0.2628, 0.7064, 0.0362], ["O", "4e", 0.3338, 0.2258, 0.038]], "relaxed_in": "r²SCAN", "starting_structure": "a calculated one from the Materials Project"}, "values": {"net_doping_per_cm3": [1e+18, 1e+19, 1e+20, 1e+21], "seebeck_coefficient_microvolt_per_K": {"300 K": [675, 478, 284, 122], "600 K": [775, 577, 380, 191], "900 K": [825, 627, 429, 234]}, "seebeck_coefficient_with_scattering_by_density_of_states_microvolt_per_K": {"300 K": [605, 407, 214, 54], "600 K": [700, 502, 305, 119], "900 K": [758, 560, 362, 169]}, "seebeck_coefficient_by_axis_microvolt_per_K": {"best conducting": {"300 K": [671, 473, 280, 120], "600 K": [771, 573, 376, 188], "900 K": [829, 631, 433, 237]}, "second": {"300 K": [669, 471, 277, 130], "600 K": [782, 584, 386, 196], "900 K": [820, 622, 424, 229]}, "third": {"300 K": [687, 490, 296, 117], "600 K": [772, 574, 377, 190], "900 K": [827, 628, 431, 237]}}, "conductivity_over_relaxation_time_1e18_per_ohm_m_s": {"300 K": [0.012, 0.12, 1.2, 11], "600 K": [0.0088, 0.088, 0.87, 7.8], "900 K": [0.0061, 0.061, 0.61, 5.6]}, "conductivity_over_relaxation_time_by_axis_1e18_per_ohm_m_s": {"best conducting": {"300 K": [0.013, 0.13, 1.3, 11], "600 K": [0.0091, 0.091, 0.9, 8.0], "900 K": [0.0063, 0.063, 0.62, 5.8]}, "second": {"300 K": [0.012, 0.12, 1.2, 11], "600 K": [0.0088, 0.088, 0.87, 8.0], "900 K": [0.0063, 0.062, 0.62, 5.7]}, "third": {"300 K": [0.011, 0.11, 1.1, 10], "600 K": [0.0085, 0.084, 0.83, 7.4], "900 K": [0.0059, 0.059, 0.58, 5.4]}}, "fermi_level_below_the_valence_band_top_eV": {"300 K": [-0.14, -0.08, -0.01, 0.08], "600 K": [-0.34, -0.22, -0.1, 0.03], "900 K": [-0.58, -0.4, -0.22, -0.03]}, "conductivity_mass_in_electron_masses": {"300 K": [2.3, 2.3, 2.3, 2.6], "600 K": [3.2, 3.2, 3.2, 3.6], "900 K": [4.6, 4.6, 4.6, 5.0]}, "seebeck_mass_in_electron_masses": {"300 K": [4.1, 4.1, 4.2, 4.6], "600 K": [4.4, 4.4, 4.4, 4.5], "900 K": [4.4, 4.4, 4.4, 4.3]}, "highest_power_factor_over_relaxation_time_1e10_W_per_m_K2_s": {"300 K": 16, "600 K": 28, "900 K": 31}, "doping_at_that_power_factor_per_cm3": {"300 K": 8e+20, "600 K": 1e+21, "900 K": 1e+21}, "seebeck_coefficient_at_that_power_factor_microvolt_per_K": {"300 K": 134, "600 K": 191, "900 K": 234}, "gap_of_these_bands_eV": 3.56}, "ground_state": {"method": "r²SCAN", "program": "dft", "energy_above_hull_meV_per_atom": 0, "magnetic_order": "none"}, "notes_on_the_results": {"notes": ["The bands are r²SCAN's, corrected by a fit to HSE06's own levels at 38 k-points. Near the edges the fit misses a point that is left out of it by about 8 meV, on average.", "The bands have a gap of 3.56 eV, against a gap of 2.64 eV in r²SCAN with spin–orbit coupling.", "Within 0.3 eV of their top, the valence bands have maxima at the zone-boundary point k = (0.5, 0.5, −0.5) (one valley, shared by 2 bands), at Γ (one valley, 0.05 eV lower), at the zone-boundary point k = (0, 0, 0.5) (one valley, 0.14 eV lower), at Γ (one valley, shared by 2 bands, 0.16 eV lower) and further off at other points. Here k is in the reciprocal axes of the conventional cell. Valleys with a barrier of under 15 meV between them count as one. Where two bands cross, the interpolation can make the crossing look like a valley.", "The sums count the calculated bands' states within 1.2 eV of the band edges, with BoltzTraP2's limit on the Fermi function's argument (fd._FD_XMAX) set to 60. For the second set, our script finds the mean squared velocity at each energy in bins of 0.005 meV, on up to eight randomly shifted k-meshes.", "BoltzTraP2 interpolated the bands from 588 k-points that symmetry leaves distinct, and misses further points near the edges by about 1 meV. The crystal's lattice planes lie up to 8.1 Å apart, so each k-point near a band edge was put on a line of 12 across the zone, at right angles to those planes. As a check, the sums were repeated with lines of half as many, and with a Fourier series that is smoother from one line to the next, each time with other random shifts. That changes the given tables of Seebeck coefficients and conductivities by 2% or less, with a coefficient's size taken as at least 86 μV/K and at most 500.", "The highest power factor is sought among the dopings of 10¹⁷ to 10²¹ per cm³ that give the coefficient the carriers' own sign, and leave the Fermi level within 0.5 eV of the gap. At 600 and 900 K it is still rising at one of those limits.", "The remaining notes are on the crystal's structure and ground state.", "Learned potentials relaxed some other structures of this formula and put them higher, and DFT didn't calculate them, so one may still be lower."]}, "run_times": {"this_property": ["r²SCAN+SOC single point with band energies, 6 runs (20 atoms, 36 k-points): from 15 s (bands at 6 k-points) to 44 s (bands at 66 k-points) on 16 vCPUs (AMD EPYC), summing to 2.9 min.", "Gaussian-process model of a hybrid's correction to the bands, 3 runs: 2 s each on 4 vCPUs (AMD EPYC), summing to 6 s.", "HSE06+SOC single point with band energies, 3 runs (20 atoms, 18 k-points, light settings): from 62 s to 72 s (both of those: bands at 9 k-points) on 32 vCPUs (AMD EPYC), summing to 3.4 min.", "r²SCAN+SOC single point with band energies, 5 runs (20 atoms, 36 k-points): from 42 s to 3.2 min (both of those: bands at 80 k-points) on 16 vCPUs (Intel Xeon), summing to 8.8 min.", "BoltzTraP2, band interpolation and Boltzmann transport, 3 runs (20 atoms, 18 bands): from 23 s to 35 s (both of those: 588 irreducible k-points) on 4 vCPUs (AMD EPYC), summing to 89 s.", "BoltzTraP2, band interpolation and search for valleys (20 atoms, 18 bands, 195 irreducible k-points): 3 s on 4 vCPUs (AMD EPYC).", "Together these used 5.0 vCPU-hours."]}}